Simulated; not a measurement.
{"formula": "K2LiAlCl6", "space_group": "Fm-3m", "property": "band gap", "method": {"name": "HSE06, without phonons or spin–orbit coupling, but for the values that name the coupling", "program": "dft"}, "structure": {"cell": {"a": 9.75}, "sites": [["K", "8c", 0.25, 0.25, 0.25], ["Li", "4a", 0, 0, 0], ["Al", "4b", 0.5, 0.5, 0.5], ["Cl", "24e", 0.2613, 0, 0]], "relaxed_in": "r²SCAN", "starting_structure": "a calculated one from the Alexandria database"}, "values": {"band_gap_eV": 5.53, "gap_type": "direct", "valence_top_at": "Γ", "conduction_bottom_at": "Γ", "least_direct_gap_eV": 5.53, "band_gap_with_spin_orbit_eV": 5.51}, "ground_state": {"method": "r²SCAN", "program": "dft", "energy_above_hull_meV_per_atom": 36, "band_gap_eV": 4.86, "magnetic_order": "none"}, "notes_on_the_results": {"notes": ["The gap with spin–orbit coupling is HSE06's, less the 0.02 eV that the coupling takes from the gap in r²SCAN on this structure."], "on_the_method": {"known_error": "In our tests on ten ionic halides to which it gave 4 to 6 eV, HSE06 was 1.1 to 2.6 eV narrower than the measured band gap."}}, "run_times": {"this_property": ["HSE06 single point with band energies (10 atoms, 3×3×3 k-mesh, bands at 3 k-points): 13 s on 16 vCPUs (Intel Xeon).", "r²SCAN+SOC single point with band energies (10 atoms, 4×4×4 k-mesh, with a search for the band edges over many further k-points): 7 s on 16 vCPUs (Intel Xeon).", "Together these used 5.3 vCPU-minutes.", "Of these, the runs added for a study of the band edges with spin–orbit coupling (methods run: r²SCAN+SOC) used 1.9 vCPU-minutes.", "A calculation may also rest on runs that weren't added for it."]}}